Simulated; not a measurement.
{"material": "amorphous Sn₈₀Zr₁₄Ge₆ oxide", "nominal_atomic_percent": {"Ge": 2.0, "O": 66.67, "Sn": 26.67, "Zr": 4.67}, "how_its_cells_were_made": "The learned potential PET-MAD-S 1.6 cooled 6 melts of about 101 atoms (starting temperature 3200 to 3700 K) at 69 to 81 K/ps, with its pressure corrected to DFT's, to 45% of their starting temperature, and then to 300 K in a few ps. VASP, in r²SCAN+rVV10 without spin, then relaxed each glass's atoms and volume at 0 K. Springs kept the hot anions from pairing. So fast a quench leaves more disorder than a real glass has, and the composition may really crystallise or unmix.", "cell": "Number 5 of 6. One cell's values scatter about the glass's.", "atoms_in_the_cell": {"Ge": 2, "O": 68, "Sn": 27, "Zr": 5}, "structure": {"method": "A learned potential's quench, last relaxed in r²SCAN+rVV10 by our DFT code.", "cubic_cell_side_angstrom": 10.899, "positions_angstrom": {"Ge": [[2.4, 3.27, 6.88], [3.89, 5.19, 9.32]], "O": [[5.03, 8.26, 1.52], [7.13, 1.16, 4.01], [0.88, 2.97, 7.7], [9.52, 9.25, 10.68], [1.94, 5.94, 3.74], [1.43, 5.6, 0.72], [10.6, 8.92, 2.49], [3.33, 6.66, 6.07], [0.64, 8.22, 8.22], [8.67, 1.16, 6.08], [9.45, 9.72, 5.19], [5.01, 7.89, 8.02], [9.5, 10.68, 8.23], [9.8, 3.89, 5.49], [9.48, 1.14, 10.35], [3.44, 1.08, 4.46], [9.02, 4.16, 0.37], [2.59, 6.46, 9.01], [3.57, 9.21, 4.64], [3.53, 9.64, 7.08], [5.7, 2.9, 7.95], [9.33, 2.59, 8.18], [8.36, 10.15, 2.96], [2.79, 10.75, 1.72], [2.16, 3.75, 5.14], [7.08, 3.24, 5.9], [4.95, 7.03, 4.16], [2.26, 8.11, 2.15], [6.98, 5.47, 1.15], [7.98, 4.71, 8.05], [1.2, 0.07, 9.84], [7.91, 2.05, 1.63], [5.59, 5.41, 8.87], [10.63, 3.95, 2.45], [3.3, 4.51, 7.69], [10.3, 6.27, 3.65], [4.84, 4.97, 2.68], [5.29, 1.71, 1.05], [7.85, 6.96, 9.65], [3.33, 1.78, 6.78], [5.2, 10.7, 2.93], [10.46, 5.57, 9.01], [7.86, 4.17, 3.23], [6.05, 0.71, 6.41], [5.21, 2.59, 3.43], [7.77, 7.35, 2.76], [3.25, 8.99, 10.44], [0.54, 2.69, 10.63], [1.24, 10.22, 4.18], [7.23, 9.96, 0.67], [6.29, 3.57, 10.68], [0.8, 8.1, 10.81], [4.77, 4.15, 5.59], [10.84, 0.5, 1.61], [2.55, 2.91, 2.15], [6.69, 9.54, 8.88], [3.53, 3.5, 10.09], [9.09, 8.04, 7.72], [4.13, 0.56, 9.47], [4.15, 5.96, 0.06], [9.5, 6.87, 0.81], [7.01, 1.21, 9.34], [0.55, 5.44, 6.44], [6.62, 8.96, 5.95], [0.83, 0.09, 6.93], [10.0, 1.77, 3.67], [6.48, 6.53, 6.41], [0.85, 8.08, 5.67]], "Sn": [[10.35, 10.75, 3.52], [7.53, 5.02, 10.05], [10.46, 9.36, 6.91], [5.2, 2.12, 9.82], [7.51, 1.93, 7.54], [6.13, 4.71, 7.04], [10.06, 4.33, 7.52], [4.73, 8.13, 5.95], [9.16, 5.39, 2.08], [3.74, 5.36, 4.4], [3.79, 1.43, 2.49], [9.89, 2.32, 1.06], [6.88, 0.42, 2.08], [8.74, 8.63, 1.58], [7.55, 10.55, 5.29], [3.82, 9.27, 2.66], [8.48, 2.67, 4.54], [0.88, 7.76, 3.67], [1.7, 6.86, 7.21], [8.2, 10.54, 9.84], [2.56, 7.16, 0.13], [4.45, 9.61, 8.96], [7.1, 7.79, 7.9], [2.47, 10.75, 5.75], [4.99, 2.09, 5.42], [0.44, 4.63, 4.36], [1.98, 3.77, 0.52]], "Zr": [[10.09, 7.38, 9.64], [0.03, 1.27, 8.8], [6.29, 3.58, 1.9], [1.15, 10.0, 0.56], [5.9, 6.76, 2.33]]}}, "density": {"method": "The volume that VASP's r²SCAN+rVV10 gave after the learned potential's quench.", "known_error": "It was 4% from the measured density (root mean square) in 45 oxide glasses and dense films.", "g_per_cm3": 6.28}, "thermal_conductivity": {"method": "Calculated by the harmonic theory of Allen and Feldman, in r²SCAN+rVV10 without spin, by our plane-wave PAW DFT code. That relaxed the cell's atoms again at its volume, to 0.003 eV/Å, and found its force constants by perturbation theory, at 500 eV and Γ. They were interpolated to 4×4×4 wavevectors, with the long-ranged forces of the Born charges. A mode's diffusivity sums its couplings to the others by the heat flux, and we gave that sum's delta function a Gaussian's standard deviation of 1.1 meV, which is four spacings of the lower half of the modes. The modes have Bose–Einstein statistics, and the structure is frozen at every temperature. Anharmonicity, the long free paths of sound waves, any electrons' heat and a film's interfaces are left out.", "known_error": "It usually reads low, and it failed its check on films. For about 55 bulk oxide glasses at room temperature, it gave a median 0.8 of the measured value, and 0.65 to 1.1 for eight in ten. About a quarter of those were measured as diffusivities, which we multiplied by our own heat capacities. For 19 oxide and nitride films the median was 0.8 too, but that range was 0.5 to 1.6, and it predicted the changes between one laboratory's films no better than assuming none. In–Zn and In–Ga–Zn oxides read 0.45 to 0.75, and no oxide of Hf or Zr could be checked. Other temperatures are nearly unchecked, and the cold values can be much lower still, as Si₃N₄'s was at 100 K.", "cautions": ["Some of these results are doubtful; see the notes after them."], "at_300_k_w_per_m_k": 0.829, "along_x_y_and_z_at_300_k_w_per_m_k": [0.785, 0.897, 0.806], "by_temperature_w_per_m_k": {"100 K": 0.437, "150 K": 0.588, "200 K": 0.696, "250 K": 0.774, "300 K": 0.829, "400 K": 0.899, "500 K": 0.937, "600 K": 0.96}, "notes_on_the_results": {"cautions": ["In this cell, some interpolated modes away from Γ are imaginary, and are left out."]}}, "dielectric_response": {"method": "Perturbation theory in r²SCAN+rVV10 by our DFT code, on a shifted 2×2×2 mesh, with the ions' part from the harmonic modes at Γ. One soft mode can dominate that part in a cell.", "known_error": "These weren't themselves checked against measurements. In 356 oxide cells both constants were a median 2% above those of a method in VASP, whose static constant erred by about 25% against measured oxides. That one was 1.6 to 1.8 times too high for five of nine films with much La or Zr, and only 0.4 to 0.6 of the four highest measured constants, those of Nb₂O₅, SrTa₂O₆, LaLuO₃ and a bismuth borate.", "electronic_dielectric_constant": 4.28, "static_dielectric_constant": 21.0, "mean_born_charges_e": {"Ge": 3.68, "O": -2.13, "Sn": 4.17, "Zr": 5.02}}, "run_times": ["r²SCAN+rVV10 relaxation, perturbation theory with a field and Allen–Feldman sums in our DFT code (102 atoms): 623 s on 16 vCPUs (AMD EPYC)."]}